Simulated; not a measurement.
{"formula": "Sr2CaWO6", "space_group": "I4/m", "property": "Seebeck coefficient against doping and temperature", "of": {"carriers": "holes"}, "method": {"name": "Boltzmann equation at a constant relaxation time, on HSE06's bands with spin–orbit coupling, as our own script fitted them to its levels and r²SCAN's", "program": "The DFT code and BoltzTraP2 26.3.1", "known_error": "In our only tests with gaps over 1 eV in r²SCAN, on three oxides and TiCoSb, whose gaps reach 2.2 eV, it fell short of all 14 measured coefficients, typically by a third."}, "notes": ["BoltzTraP2 interpolated the bands from 236 k-points that symmetry leaves distinct, and misses further points near the edges by about 2 meV.", "Each mass is that of one parabolic band with as many holes and the same conductivity or Seebeck coefficient.", "The values without an axis are for grains of all orientations side by side.", "While one sign of carrier conducts, the coefficient depends on how the relaxation time changes with energy, and not on its length. The second set of values has scattering in proportion to the density of states, which in doped crystals missed measurements by more, nearly always falling short, and sometimes had the wrong sign.", "Doping only moves the Fermi level in the static crystal's bands, which is crude at 10²¹ per cm³. Phonon drag and polarons are left out, and whether the crystal can be so doped or so heated isn't calculated.", "The remaining notes are on the crystal's structure and ground state.", "A real form can lie above another if it is made at high pressure or temperature. DFT can also misrank two forms, as r²SCAN puts rutile above anatase, and hcp Co above bcc.", "In a wide-gap oxide of Ti, V, Nb, Ta, Mo or W, the gap in r²SCAN is typically 0 to 15% below the measured edge of absorption, by our tests."], "caution": "Some of these results are doubtful; see the notes after them.", "structure": {"cell": {"a": 5.754, "c": 8.355}, "sites": [["Sr", "4d", 0, 0.5, 0.25], ["Ca", "2a", 0, 0, 0], ["W", "2b", 0, 0, 0.5], ["O", "4e", 0, 0, 0.2694], ["O", "8h", 0.2091, 0.3366, 0]], "relaxed_in": "r²SCAN", "starting_structure": "a calculated one from the Materials Project"}, "values": {"net_doping_per_cm3": [1e+18, 1e+19, 1e+20, 1e+21], "seebeck_coefficient_microvolt_per_K": {"300 K": [810, 612, 413, 216], "600 K": [864, 666, 467, 269], "900 K": [899, 700, 502, 304]}, "seebeck_coefficient_with_scattering_by_density_of_states_microvolt_per_K": {"300 K": [776, 578, 380, 190], "600 K": [863, 664, 466, 271], "900 K": [906, 708, 510, 313]}, "seebeck_coefficient_by_axis_microvolt_per_K": {"a": {"300 K": [807, 608, 410, 212], "600 K": [854, 656, 457, 258], "900 K": [888, 689, 491, 293]}, "c": {"300 K": [826, 627, 430, 239], "600 K": [904, 706, 508, 310], "900 K": [934, 736, 538, 339]}}, "conductivity_over_relaxation_time_1e18_per_ohm_m_s": {"300 K": [0.0063, 0.063, 0.63, 6.0], "600 K": [0.0046, 0.046, 0.46, 4.4], "900 K": [0.0038, 0.038, 0.38, 3.7]}, "conductivity_over_relaxation_time_by_axis_1e18_per_ohm_m_s": {"a": {"300 K": [0.008, 0.08, 0.8, 7.6], "600 K": [0.0055, 0.055, 0.55, 5.3], "900 K": [0.0044, 0.044, 0.44, 4.2]}, "c": {"300 K": [0.0029, 0.029, 0.29, 2.8], "600 K": [0.0027, 0.027, 0.27, 2.7], "900 K": [0.0027, 0.027, 0.27, 2.7]}}, "fermi_level_below_the_valence_band_top_eV": {"300 K": [-0.19, -0.13, -0.07, 0.0], "600 K": [-0.43, -0.31, -0.19, -0.06], "900 K": [-0.68, -0.5, -0.32, -0.14]}, "conductivity_mass_in_electron_masses": {"300 K": [4.5, 4.5, 4.5, 4.7], "600 K": [6.1, 6.1, 6.2, 6.4], "900 K": [7.4, 7.4, 7.4, 7.6]}, "seebeck_mass_in_electron_masses": {"300 K": [12, 12, 12, 11], "600 K": [8.8, 8.8, 8.8, 8.5], "900 K": [7.7, 7.7, 7.7, 7.6]}, "highest_power_factor_over_relaxation_time_1e10_W_per_m_K2_s": {"300 K": 28, "600 K": 32, "900 K": 34}, "doping_at_that_power_factor_per_cm3": {"300 K": 1e+21, "600 K": 1e+21, "900 K": 1e+21}, "seebeck_coefficient_at_that_power_factor_microvolt_per_K": {"300 K": 216, "600 K": 269, "900 K": 304}, "gap_of_these_bands_eV": 4.54}, "ground_state": {"method": "r²SCAN", "program": "dft", "energy_above_hull_meV_per_atom": 17, "magnetic_order": "none"}, "notes_on_the_results": {"notes": ["The bands are r²SCAN's, corrected by a fit to HSE06's own levels at 54 k-points. Near the edges the fit misses a point that is left out of it by about 4 meV, on average.", "The bands have a gap of 4.54 eV, against a gap of 3.48 eV in r²SCAN with spin–orbit coupling.", "Within 0.3 eV of their top, the valence bands have maxima at the zone-boundary point k = (0.5, 0, 0.5) (4 valleys), at Γ (one valley, 0.11 eV lower), at Γ (one valley, 0.16 eV lower), at the zone-boundary point k = (0, 0, 1) (one valley, 0.19 eV lower) and further off at other points. Here k is in the reciprocal axes of the conventional cell. Valleys with a barrier of under 15 meV between them count as one.", "The highest power factor is sought among the dopings of 10¹⁷ to 10²¹ per cm³ that give the coefficient the carriers' own sign, and leave the Fermi level within 0.5 eV of the gap. At 300, 600 and 900 K it is still rising at one of those limits.", "The remaining notes are on the crystal's structure and ground state.", "The crystal lies 17 meV per atom above another structure of this formula, a measured one (COD 2104688) in space group P2_1/c."]}, "run_times": {"this_property": ["r²SCAN+SOC single point with band energies, 6 runs (10 atoms, 4×4×4 k-mesh): from 7 s (bands at 15 k-points) to 20 s (bands at 99 k-points) on 16 vCPUs (AMD EPYC), summing to 71 s.", "r²SCAN+SOC single point with band energies (10 atoms, 4×4×4 k-mesh, bands at 6 k-points): 14 s on 4 vCPUs (AMD EPYC).", "Gaussian-process model of a hybrid's correction to the bands, 3 runs: 1 to 2 s each on 4 vCPUs (AMD EPYC), summing to 5 s.", "HSE06+SOC single point with band energies, 2 runs (10 atoms, 3×3×3 k-mesh, light settings): 35 s (bands at 20 k-points) and 53 s (bands at 28 k-points) on 16 vCPUs (AMD EPYC).", "BoltzTraP2, band interpolation and Boltzmann transport (10 atoms, 12 bands, 236 irreducible k-points): 8 s on 4 vCPUs (AMD EPYC).", "BoltzTraP2, band interpolation and search for valleys (10 atoms, 12 bands, 236 irreducible k-points): 4 s on 4 vCPUs (AMD EPYC).", "Together these used 44 vCPU-minutes."]}}